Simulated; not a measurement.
{"formula": "Ca2YMg2", "space_group": "Cmmm", "property": "orbital make-up of the electronic states", "method": {"name": "r²SCAN, with Löwdin's projections of the states", "program": "our DFT code", "known_error": "In our tests on 61 crystals, our DFT code and VASP agreed within 0.05 eV on a centre and 1 point on a share nine times in ten, but another choice of orbitals often changes a share by 10 to 60% of itself, and typically moves a centre by 0.1 eV, or by 0.3 for an early metal's d and 0.7 for a metal's p."}, "notes": ["Our DFT code projects the states on free atoms' orbitals, made orthogonal by Löwdin's method, and our own script averages over energy, so counts and shares are approximate.", "A shell's centre is the mean energy of the middle 80% of its filled states, over all its element's atoms, and its marks are the means around their 10% and 90% points. Its count includes its share of the bonds, so a formally empty shell has one too.", "Energies are from the Fermi level, and states are counted down to −17 eV. A shell may have gaps between its marks, so its centre is a mean and needn't be a level. Weight in a distant band can pull a mark far out, and the centre too.", "Densities of states are of both spins, and are converged to about 5%, except beside narrow peaks and in dips. Those at the Fermi level are averaged over about 0.1 eV, so beside a steep edge they take in its tail.", "The rest of the states lies in shells that aren't named, such as most elements' outer s, or in no orbital, as between the atoms. Most metals' empty p shells aren't projected on, so their neighbours' counts and shares take in part of that weight.", "The empty d shell of Ca is projected on for the shares, and not for the counts.", "The d shells of Ca and Y are wide enough to take in part of the neighbours' states, so their weight in the filled states and at the Fermi level can be too high.", "The remaining notes are on the crystal's structure and ground state.", "r²SCAN can give a metal moments that are too large, or that the real one lacks, and can choose the wrong order."], "caution": "The crystal's structure or ground state is in some doubt; see the notes after the results.", "structure": {"cell": {"a": 3.949, "b": 22.303, "c": 3.726}, "sites": [["Ca", "4i", 0, 0.1762, 0], ["Y", "2a", 0, 0, 0], ["Mg", "4j", 0, 0.4168, 0.5]], "relaxed_in": "r²SCAN", "starting_structure": "a calculated one from the Alexandria database"}, "values": {"filled_shells": {"Y 4d": {"electrons_per_atom": 2.6, "centre_eV": -1.09, "lower_mark_eV": -2.7, "upper_mark_eV": -0.2}}, "states_at_the_fermi_level_per_eV_per_atom": 0.83, "mean_states_per_eV_per_atom_in_ranges_from_the_fermi_level": {"−1.5 to 0 eV": 0.75, "−0.3 to 0 eV": 0.87, "0 to 0.3 eV": 0.8, "0 to 1.5 eV": 0.84}, "shares_at_the_fermi_level_percent": {"Ca 3d": 41, "Y 4d": 28, "the rest": 32}, "states_at_the_fermi_level_per_eV_per_atom_of_its_element": {"Ca 3d": 0.84, "Y 4d": 1.14}}, "ground_state": {"method": "r²SCAN", "program": "our DFT code", "energy_above_hull_meV_per_atom": 66, "magnetic_order": "ferromagnetic", "kind_of_order_is_decided_in_this_method": false}, "notes_on_the_results": {"notes": ["Within 1.5 eV of the Fermi level the density of states, per eV and atom and averaged over about 0.1 eV, is highest (1.37) at the upper end of that range. Within 1.5 eV of the Fermi level it is lowest (0.51) at the lower end of that range.", "The remaining notes are on the crystal's structure and ground state.", "The magnetic order is undecided, since the lowest states are too close to rank with confidence."]}, "run_times": {"this_property": ["Our DFT code, r²SCAN single point with density of states, 2 runs (5 atoms, 810 k-points, 5,202-point k-mesh for the density of states, spin-polarised): 41 to 89 s each on 16 vCPUs (AMD EPYC).", "Of these, the runs added for the analysis of the shells (methods run: r²SCAN) used 11 vCPU-minutes.", "Of these, the runs added for the analysis of the Fermi level (methods run: r²SCAN) used 24 vCPU-minutes.", "A calculation may also rest on runs that weren't added for it."]}}